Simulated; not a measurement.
{"formula": "Pt9AgIn2", "space_group": "P4/mmm", "property": "optical response and colour of a metal", "method": {"name": "r²SCAN", "program": "dft", "known_error": "In our tests on 21 metals, its reflectance near 633 nm missed the measured one by 4 percentage points in the median, but by 19 to 28 in copper, TiN and AuAl₂, and in an earlier test by 38 in VN."}, "notes": ["The spectrum is that of independent particles, without local fields or spin–orbit coupling. The free electrons' damping isn't calculated, but taken as 0.1 eV. The transitions between bands are smeared by 0.1 eV, and their lifetimes, which would smooth peaks and dips, are left out.", "A reflectance is a flat surface's at normal incidence, and the colour is that of its mirror reflection in daylight. They and ε are means over polarisations. The film is free-standing and has that mean ε, and the sunlight is AM1.5G. The sphere is far smaller than the wavelength, and a value for a range is a mean over photon energy.", "The lowest plasmon is taken as the first energy at which ε₁ rises through zero with an ε₂ under 2, or under 5 if that zero is sharp. The strongest peak of energy loss can lie far higher. Over 8 eV ε₁ often grazes zero, so the plasmon can be many eV wide, and another zero could have counted. Its energy hasn't been tested against measurement."], "structure": {"cell": {"a": 4.011, "c": 11.938}, "sites": [["Pt", "1a", 0, 0, 0], ["Pt", "2e", 0, 0.5, 0.5], ["Pt", "2g", 0, 0, 0.3328], ["Pt", "4i", 0, 0.5, 0.1653], ["Ag", "1c", 0.5, 0.5, 0], ["In", "2h", 0.5, 0.5, 0.331]], "relaxed_in": "r²SCAN", "starting_structure": "a calculated one from the Alexandria database"}, "values": {"unscreened_plasma_energy_of_free_electrons_eV": 4.79, "least_unscreened_plasma_energy_over_polarisations_eV": 4.52, "polarisation_of_plasmon_and_onset": "none, as they are those of the mean ε", "lowest_plasmon_eV": 22.91, "interband_onset_eV": null, "reflectance_percent": {"450 nm": 59, "550 nm": 66, "633 nm": 67, "650 nm": 66}, "permittivity_at_633_nm": {"ε1": -11, "ε2": 27}, "interband_ε2": {"0.5 eV": 88, "0.75 eV": 57, "1 eV": 46, "1.25 eV": 33, "1.5 eV": 31, "2 eV": 26, "3 eV": 13, "5 eV": 5.7}, "plasmonic_quality_−ε1/ε2_at_633_nm": 0.4, "colour_CIELAB": {"L*": 85, "a*": -2, "b*": 6, "C*": 6}, "sunlight_absorbed_by_an_opaque_piece_percent": 32, "daylight_through_a_10_nm_film_percent": 19, "width_of_hyperbolic_range_eV": 0.0, "absorption_of_a_small_sphere_in_water_um2_per_um3": {"400 to 700 nm": 15, "700 to 1350 nm": 3.9}, "mean_interband_ε2_from_800_to_2500_nm": 47}, "ground_state": {"method": "r²SCAN", "program": "dft", "energy_above_hull_meV_per_atom": 31, "magnetic_order": "none"}, "notes_on_the_results": {"notes": ["The free electrons' plasma energy is 4.79 eV (4.9 across c and 4.5 along c). The mean ε₁ first rises through zero at 5.24 eV, but with an ε₂ of 5.5 that is too damped to count as a plasmon. The lowest zero that is sharp, or has little loss, is the plasmon at 22.91 eV.", "The mean ε₂ of the transitions between bands is already over 1 at 0.3 eV, the lowest energy that is looked at, so no onset is given. A clear window, in which it stays under 1 just above the plasmon, is looked for only where the plasmon lies under 5 eV.", "The absorption of a small sphere of it in water has no strong, clear peak between 0.5 and 5 eV, but rises to 71 μm² per μm³ by 5 eV. The sphere's plasmon needs ε₁ near −3.5 and a small ε₂.", "From 5.11 eV to 5.27 eV, ε₁ is negative for one polarisation and positive for another. But to count as hyperbolic it has to be larger in size than ε₂ in both, and no such range is 0.05 eV wide. Within that stretch it comes nearest at 5.21 eV, where ε is −0.19 + 5.5i across c and 0.17 + 5.6i along c."]}, "run_times": {"this_property": ["r²SCAN single point with independent-particle optics (12 atoms, 324 k-points, 162-point k-mesh for the optics, 209 bands, k·p interpolation between the k-points): 4.6 min on 4 vCPUs (Intel Xeon)."]}}